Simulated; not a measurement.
{"step": "Mo(HBr)(NH)Br3* → Mo(NH)Br3* + HBr*", "face": "β-Mo₂N(001)", "about": "Part of a network of reactions for the thermal atomic layer deposition of Mo2N on itself. The slab was cut from the crystal at rev-vdW-DF2's lattice (a = 4.244, c = 7.987 Å), and is 10.3 Å thick, with its lowest 67% of atoms held and Mo and N outermost. In rev-vdW-DF2 it had the lowest surface energy of 12 endings with the film's own formula, of 8 low-index faces that aren't polar, each in its smallest cell. In rev-vdW-DF2's tests of this slab with Cl, CO and an adatom, a finer k-mesh than the energies' moved an energy of adsorption by up to 0.03 eV (1.3%), a wider cell (where the site was the same) by 0.01 eV (0.4%), and more held layers by 0.01 eV (0.6%), where the percentages are of those energies' mean size. In rev-vdW-DF2 3.5% of the bulk crystal's phonon modes are imaginary, down to 125i cm⁻¹, so it may distort, though this slab didn't. By that functional's static energies this ending would take up more N wherever the film is stable, so a lone fragment here binds to a face that would probably be partly covered. Vibrations are taken on a rigid slab, so by the reduced mass the stretch of a bond to one of its N, other than H's, can be a quarter or more too low. The film is taken to be this form of the crystal, though it may grow in another, or be amorphous.", "method": "Plane-wave PAW DFT in our DFT code. rev-vdW-DF2 made the structures and vibrations, from starts that learned potentials proposed, and r²SCAN+rVV10, optB88-vdW and RPBE are single points on those structures. optB88-vdW is close kin to rev-vdW-DF2, so their agreement shows little, and RPBE has no dispersion, so it binds large fragments too weakly. A star marks what is adsorbed. Each fragment is alone in its cell on a clean face, where a film that grows is crowded and rough. Energies are electronic, with no zero-point energy unless they say so. The slab is Mo72N36, with its lowest 72 atoms held, in a cell of 1.08 nm² by 30 Å, with a dipole correction. Its k-mesh is 2×2 shifted for structures and 3×3 shifted for energies, which are extrapolated from a Gaussian smearing of 0.2 eV. Each energy had a search for lower electronic states. rev-vdW-DF2's also tested for a magnet, and the other methods have spin only where it found one. Wavenumbers are with the slab held still, so by the reduced mass the stretch of a bond to one of its atoms is too low, by up to about half where that atom is much the lighter. Reactants and products are each at their lowest found, and apart, from runs that aren't among those timed here. Atoms count as bonded within 1.22 times the sum of their covalent radii plus 0.1 Å, and hollows of different stacking aren't told apart.", "search": "The learned potential PET-MAD began 54 scans and 120 guesses with the bonds half made, and refined the lowest, which it also tried at 72 other places. Another learned potential climbed from 32 copies of the lowest tops. DFT tried 1 of the lowest paths, and a lower one may exist. Moves between sites and conformers are taken to be faster than the step. One calculator jumped between all these structures, which is the likely cause of any warning on its trajectory's energy. This is a second and harder search, whose top is given in place of the first one's.", "known_errors": ["Against 15 barriers of small molecules on Ru, Rh, Ir and NiAl, derived from measurements (three are those of functionals that match molecular beams, one of them RPBE), the mean absolute error was 0.41 eV (46% of the mean size) in rev-vdW-DF2, 0.50 (55%) in r²SCAN+rVV10, 0.35 (39%) in optB88-vdW and 0.16 (18%) in RPBE. On average rev-vdW-DF2 put the 7 from the gas 0.56 eV (77%) too low, the 5 splittings on the surface 0.29 eV (31%) too low and the 3 recombinations 0.28 eV (22%) too high. In rev-vdW-DF2, 29 differences between them of over 0.2 eV (0.87 on average) were 58% off, and 86% had the right sign. So rev-vdW-DF2 missed our pass mark (0.2 eV and 25%, with differences under 50% off and 85% right in sign). RPBE met it. Trends between faces are barely tested. No measured case had a halogen, a precursor or a large ligand, or was on Mo or a silicide.", "In all 26 whole reactions that were checked against tabulated enthalpies (of metal halides, carbonyls and RuO₄), all four methods put the way from the gaseous precursor to the film too far uphill, by a mean 1.6 to 1.9 eV a molecule (47% to 57% of the mean size). Their spread doesn't show this error, and how it's shared among the steps is unknown.", "A random 162 steps were searched again on PET-MAD alone, about three times as hard and from another seed. In rev-vdW-DF2 its top was over 0.1 eV lower (about 14% of a typical barrier) in 24, and that much higher in 11. Only 10 of the lower ones were converged saddles that lead to the products, and those were at most 0.5 eV lower.", "As a test of the program alone, VASP made r²SCAN+rVV10 single points on the same structures for 1099 steps of smaller fragments without spin. Its barriers differed from our DFT code's by a mean 0.004 eV (0.6% of their mean size), and by at most 0.03."], "outcome": "The top is a saddle that was converged on DFT's forces, with a negative curvature along its mode. DFT relaxations from its two sides gave the structures before and after it. Those could stop at 0.05 eV/Å, so either may be a shelf and no true minimum.", "top_above_the_reactants_eV": {"r²SCAN+rVV10": 0.49, "optB88-vdW": 0.4, "RPBE": 0.18}, "reaction_energy_eV": {"rev-vdW-DF2": -0.13, "r²SCAN+rVV10": -0.09, "optB88-vdW": -0.12, "RPBE": -0.04, "range": "0.09 eV, of values near zero (0.04 eV without RPBE)", "signs": "agree"}, "rates": {"about": "By transition-state theory, at kT/h over the highest in free energy of the top and the two sides, with no tunnelling, diffusion or count of equivalent paths. Where two fragments meet, a constant is per site, and is to be multiplied by both coverages. The adsorbate's atoms vibrate harmonically on a rigid slab, with imaginary modes and those under 50 cm⁻¹ raised to that, which understates the entropy of what is loosely bound.", "°C": [200, 300, 400], "forward": {"rev-vdW-DF2_zero_point_change_to_the_top_eV": -0.01, "rev-vdW-DF2_prefactor_over_the_top_at_300_°C_per_s": "4.3e+12", "log10_rate_constant_per_s": {"rev-vdW-DF2": [8.3, 9.0, 9.6], "r²SCAN+rVV10": [7.6, 8.5, 9.1], "optB88-vdW": [8.5, 9.3, 9.8], "RPBE": [10.9, 11.2, 11.4], "range": [3.3, 2.7, 2.3], "range_without_RPBE": [0.9, 0.8, 0.7]}}, "backward": {"rev-vdW-DF2_zero_point_change_to_the_top_eV": 0.0, "rev-vdW-DF2_prefactor_over_the_top_at_300_°C_per_s": "3.6e+12", "log10_rate_constant_per_s": {"rev-vdW-DF2": [6.7, 7.7, 8.4], "r²SCAN+rVV10": [6.4, 7.4, 8.2], "optB88-vdW": [7.0, 8.0, 8.7], "RPBE": [10.2, 10.6, 10.9], "range": [3.8, 3.2, 2.7], "range_without_RPBE": [0.6, 0.6, 0.5]}}}, "in_rev-vdW-DF2": {"apart": {"Mo(HBr)(NH)Br3*": "Mo to 4 Mo; Br to 1 Mo (×3); N to 1 Mo", "Mo(NH)Br3*": "Mo to 4 Mo; Br to 1 Mo (×3); N to 1 Mo", "HBr*": "Br to 1 Mo"}, "along_the_path": {"before": {"eV_against_the_top_on_the_structures_mesh": -0.2, "parting_Mo1–Br2_Å": 2.83, "bonded": "Mo to 4 Mo; Br to 1 Mo (×3); N to 1 Mo"}, "top": {"eV_against_the_top_on_the_structures_mesh": 0.0, "parting_Mo1–Br2_Å": 4.0, "bonded": "Mo to 4 Mo; Br to 1 Mo (×3); N to 1 Mo"}, "after": {"eV_against_the_top_on_the_structures_mesh": -0.08, "parting_Mo1–Br2_Å": 4.58, "bonded": "Mo to 4 Mo; Br to 1 Mo (×3); N to 1 Mo"}}, "at_the_top": {"bonds_to_the_slab_Å": {"Mo1–Mo(s)": [2.8, 2.94, 2.94, 2.99], "Br4–Mo(s)": [2.64], "Br5–Mo(s)": [2.63], "Br6–Mo(s)": [2.65], "N7–Mo(s)": [2.01]}, "own_bonds_Å": {"Br2–H3": 1.45, "Mo1–Br4": 2.58, "Mo1–Br5": 2.67, "Mo1–Br6": 2.61, "Mo1–N7": 1.87, "N7–H8": 1.03}, "bader_charge_e": -1.2, "bader_charges_e": {"Mo1": 1.06, "Br2": -0.17, "H3": 0.14, "Br4": -0.48, "Br5": -0.52, "Br6": -0.5, "N7": -1.12, "H8": 0.39}, "work_function_eV": {"clean": 4.15, "with_it": 4.39}, "d_band_centre_of_the_bonded_atoms_when_clean_eV": -0.3, "largest_move_of_a_slab_atom_Å": 0.16, "wavenumbers_cm-1": "15i 25 40 44 58 63 96 100 110 120 131 152 158 196 211 223 238 278 489 533 689 783 2354 3348", "structure_Å": "Mo1 0.00 0.00 1.84; Br2 0.58 -1.86 5.33; H3 -0.42 -2.19 4.34; Br4 1.74 1.84 2.33; Br5 -1.84 1.85 2.38; Br6 -1.91 -1.71 2.36; N7 1.30 -1.35 1.87; H8 1.76 -1.80 2.67; Mo(s) 1.41 1.49 -0.26; Mo(s) -1.55 -1.45 -0.26; Mo(s) 1.36 -1.44 -0.14; Mo(s) -1.51 1.47 -0.20"}}, "doubts": ["Some of these results are doubtful; see the notes after them."], "notes_on_the_results": {"doubts": ["Mo(NH)Br3* had the program's warning on its electronic state: density in vacuum."]}, "run_times": ["a search for a fragment's poses with the learned potential PET-MAD (116 atoms): 3,955 s on 16 vCPUs (Intel Xeon 6975P-C).", "a search for a step's saddles with the learned potential PET-MAD (116 atoms): 3,168 s on 16 vCPUs (Intel Xeon 6975P-C).", "rev-vdW-DF2 search for a saddle and its ends in our DFT code, with the learned potential PET-MAD choosing the steps (116 atoms): 1,574 s on 16 vCPUs (AMD EPYC 9755).", "rev-vdW-DF2 relaxation of a slab in our DFT code (108 atoms): 56 s on 16 vCPUs (AMD EPYC).", "rev-vdW-DF2 single point on a slab in our DFT code, with a search for lower electronic states, 3 runs (108 to 116 atoms): 44 to 1,123 s each on 16 vCPUs (AMD EPYC, AMD EPYC 9755, Intel Xeon).", "r²SCAN+rVV10 single point on a slab in our DFT code, with a search for lower electronic states, 2 runs (108 to 116 atoms): 206 to 404 s each on 16 vCPUs (AMD EPYC, AMD EPYC 9755).", "optB88-vdW single point on a slab in our DFT code, with a search for lower electronic states, 2 runs (108 to 116 atoms): 107 to 180 s each on 16 vCPUs (AMD EPYC 9755, Intel Xeon).", "RPBE single point on a slab in our DFT code, with a search for lower electronic states, 2 runs (108 to 116 atoms): 61 to 131 s each on 16 vCPUs (AMD EPYC, AMD EPYC 9755).", "searches for saddles and their ends with a learned potential, and not DFT (116 atoms): 33 s on one shared H100.", "rev-vdW-DF2 force constants of an adsorbate by finite differences in our DFT code, 2 runs (116 atoms): 944 to 964 s each on 16 vCPUs (AMD EPYC 9755)."]}